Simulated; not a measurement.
{"formula": "K3TlPd3O8", "space_group": "C2/m", "property": "relaxed structure and formation energy", "method": {"name": "r²SCAN", "program": "dft", "known_error": "On oxides and halides in our tests, it missed measured formation enthalpies by 0.07 eV per atom and volumes by 1% on average. Its competing phases and elements may have used any of our builds. Put on one zero, their energies agreed within 0.13 meV per atom in nine of ten, but about one magnetic run in fifty ended in another state."}, "notes": ["A learned potential took the relaxation's first steps, and DFT finished it. No distortion of lower symmetry was looked for, except any that an order of spins or orbitals brings, so the crystal may be unstable against one.", "The values with spin–orbit coupling rest on a further run, with no atom moved. All the others leave it out.", "The hull is built from a list of measured and predicted phases of these elements, in the same method. Most of those were relaxed by a learned potential and then loosely by DFT, which in a few left the potential's cell as it was.", "In our tests the cohesive energies of 22 transition metals missed by 0.4 eV per atom on average, and a compound carries its elements' errors in proportion.", "Without spin–orbit coupling, which lowers free atoms of Tl, Pb, Bi and Po, the cohesive energy is too high.", "A label such as K1 counts that element's sites, in the structure's order.", "The formation energy is relative to bcc K, hcp Tl, fcc Pd (ferromagnetic in r²SCAN, unlike the real metal; the moments lower that metal by about 10 meV per Pd atom) and O₂ molecules.", "Our list of phases has no other structure of this formula, so none was compared."], "caution": "Some of these results are doubtful; see the notes after them.", "values": {"formation_energy_eV_per_atom": -0.931, "energy_above_hull_meV_per_atom": 63, "cohesive_energy_eV_per_atom": 3.58, "band_gap_eV": 0.6, "gap_is_direct": false, "least_direct_gap_eV": 0.99, "density_g_per_cm3": 5.72, "volume_Å3_per_atom": 14.89, "magnetic_order": "none", "formation_energy_with_spin_orbit_eV_per_atom": -0.928, "band_gap_with_spin_orbit_eV": 0.6, "least_direct_gap_with_spin_orbit_eV": 0.98, "dimensions_of_bonding": 3, "is_polar": false, "nearest_neighbours_Å": {"Pd–O": 2.01, "Tl–O": 2.24, "K–O": 2.55}, "neighbours": {"K1": "6 O (2 at 2.55 and 4 at 2.77 Å)", "K2": "6 O (2 at 2.61, 2 at 2.63 and 2 at 3.31 Å) and 2 K at 3.14 Å [2 more O at 3.89 Å]", "Tl": "6 O (4 at 2.24 and 2 at 2.45 Å)", "Pd1": "6 O (4 at 2.01 and 2 at 2.82 Å) [PdO₄ square]", "Pd2": "6 O (4 at 2.04 and 2 at 2.05 Å) [PdO₆ octahedron, angles 79 to 101°]", "O1": "3 Pd (2 at 2.04 and 1 at 2.82 Å, the nearest two 101° apart) and 3 K (1 at 2.55 and 2 at 2.63 Å)", "O2": "2 Pd at 2.05 Å (100° apart), 1 Tl at 2.45 Å and 2 K at 2.61 Å", "O3": "2 Pd at 2.01 and 2.04 Å, 1 Tl at 2.24 Å and 2 K at 2.77 and 3.31 Å"}, "shortest_distances_of_other_pairs_Å": {"Tl–Pd": 3.14, "Pd–Pd": 3.14, "K–Tl": 3.38, "K–Pd": 3.38}, "lowest_mixture_of_other_formulas": [{"formula": "K3Tl3PdO8", "space_group": "R-3m", "share_of_atoms": 0.333, "formation_energy_eV_per_atom": -1.079, "structure_is_from": "Alexandria"}, {"formula": "K2Pd3O7", "space_group": "Pnma", "share_of_atoms": 0.267, "formation_energy_eV_per_atom": -0.888, "structure_is_by_analogy": true}, {"formula": "KPd2O3", "space_group": "R-3m", "share_of_atoms": 0.267, "formation_energy_eV_per_atom": -0.924, "structure_is_from": "the Materials Project"}, {"formula": "K2PdO3", "space_group": "P6_3/mcm", "share_of_atoms": 0.133, "formation_energy_eV_per_atom": -1.136, "structure_is_from": "Alexandria"}], "energy_above_that_mixture_meV_per_atom": 63}, "structure": {"cell": {"a": 11.869, "b": 6.275, "c": 6.76, "beta": 117.49}, "sites": [["K", "2a", 0, 0, 0], ["K", "4e", 0.25, 0.25, 0], ["Tl", "2c", 0, 0, 0.5], ["Pd", "2d", 0, 0.5, 0.5], ["Pd", "4f", 0.25, 0.25, 0.5], ["O", "4i", 0.2319, 0, 0.2956], ["O", "4i", 0.233, 0, 0.6785], ["O", "8j", 0.0565, 0.2756, 0.3535]], "relaxed_in": "r²SCAN", "before_relaxation": {"source": "a calculated one from the Alexandria database", "space_group": "C2/m", "cell": {"a": 12.1, "b": 6.388, "c": 6.824, "beta": 117.18}, "sites": [["K", "2a", 0, 0, 0], ["K", "4e", 0.25, 0.25, 0], ["Tl", "2c", 0, 0, 0.5], ["Pd", "2d", 0, 0.5, 0.5], ["Pd", "4f", 0.25, 0.25, 0.5], ["O", "4i", 0.2306, 0, 0.2934], ["O", "4i", 0.2324, 0, 0.6788], ["O", "8j", 0.0573, 0.2772, 0.3555]]}}, "notes_on_the_results": {"notes": ["With a gap as narrow as this crystal's, r²SCAN can put the wrong valley lowest, as it does in Ge.", "Through its 6 O, Tl shares edges with 6 Pd. Through its 6 O, each Pd shares edges with 2 Tl and 4 Pd. That count leaves out K.", "No moments survive from a start with parallel spins.", "The band gap is indirect, from the zone-boundary point k = (0, 0, 0.5) to the zone-boundary point k = (1, 0, 0). The least direct gap lies at a point near k = (0.18, 0, 0.07). Here k is in the reciprocal axes of the conventional cell.", "In our tests on compounds of Rh, Ir, Pd, Pt or Au with oxygen or a halogen, so narrow a gap in r²SCAN was typically 45 to 65% narrower than HSE06's, which may itself be too wide."]}, "run_times": {"relaxation_and_ground_state": ["The learned potential PET-MAD, first guess at the structure, which DFT may not use (15 atoms): 15 s on 4 vCPUs (AMD EPYC).", "r²SCAN single point, 2 runs (15 atoms): 19 s (60 k-points) and 23 s (48 k-points, spin-polarised) on 4 vCPUs (Intel Xeon).", "r²SCAN single point, 2 runs (15 atoms): 13 s (180 k-points) and 18 s (6×6×6 k-mesh) on 16 vCPUs (Intel Xeon).", "r²SCAN relaxation (15 atoms, 100 k-points, 7 steps): 12 s on 16 vCPUs (Intel Xeon).", "r²SCAN single point with band energies, 2 runs (15 atoms, 120 k-points): 12 s (bands at 32 k-points) and 18 s (bands at 186 k-points) on 16 vCPUs (Intel Xeon).", "r²SCAN single point with band energies (15 atoms, 120 k-points, bands at 11 k-points): 18 s on 4 vCPUs (Intel Xeon).", "r²SCAN+SOC single point with band energies (15 atoms, 60 k-points, bands at 13 k-points): 12 s on 16 vCPUs (Intel Xeon).", "Together these used 28 vCPU-minutes."]}}